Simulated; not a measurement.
{"formula": "C10H10FNO3S", "space_group": "P-1", "property": "refractive index and optical absorption", "method": {"name": "r²SCAN+rVV10 by independent particles, moved to HSE06's gap, without excitons, local fields, phonons or spin–orbit coupling", "program": "dft", "known_error": "In our tests on three crystals of molecules or rare-gas atoms the refractive index was 6 to 9% too high, partly because their relaxed cells are denser than the measured ones."}, "notes": ["Local fields, which are strong in a molecule or a molecular ion, would lower the index most along its bonds, and can halve the birefringence, though they hardly changed a carbonate's.", "The onsets rest on HSE06's gap, which is too narrow in such crystals, and leave out excitons, which lower a real edge and so take back much of that error, or reverse it. In our two tests, that gap lay 0.3 and 0.4 eV above the measured edge of absorption.", "Coordinates of k are in the reciprocal axes of the conventional cell."], "caution": "The crystal's structure or ground state is in some doubt; see the notes after the results.", "structure": {"cell": {"a": 8.143, "b": 8.197, "c": 8.634, "alpha": 90.29, "beta": 117.3, "gamma": 97.72}, "sites": [["C", "2i", 0.0168, 0.2301, 0.4495], ["C", "2i", 0.0739, 0.0141, 0.2424], ["C", "2i", 0.1081, 0.9869, 0.7874], ["C", "2i", 0.134, 0.8768, 0.6806], ["C", "2i", 0.1963, 0.2349, 0.4706], ["C", "2i", 0.2242, 0.1228, 0.366], ["C", "2i", 0.2308, 0.7123, 0.5167], ["C", "2i", 0.2799, 0.4129, 0.1201], ["C", "2i", 0.302, 0.8442, 0.6743], ["C", "2i", 0.414, 0.726, 0.1056], ["H", "2i", 0.0492, 0.4056, 0.6491], ["H", "2i", 0.1735, 0.3048, 0.0577], ["H", "2i", 0.224, 0.0691, 0.8888], ["H", "2i", 0.2804, 0.4546, 0.2406], ["H", "2i", 0.312, 0.323, 0.5633], ["H", "2i", 0.362, 0.1227, 0.3764], ["H", "2i", 0.4052, 0.836, 0.0344], ["H", "2i", 0.4181, 0.3886, 0.1453], ["H", "2i", 0.4057, 0.755, 0.225], ["H", "2i", 0.4598, 0.3261, 0.8675], ["O", "2i", 0.2456, 0.5224, 0.8199], ["O", "2i", 0.3279, 0.6569, 0.4627], ["O", "2i", 0.4653, 0.8992, 0.7666], ["N", "2i", 0.0429, 0.6766, 0.4554], ["S", "2i", 0.2168, 0.5742, 0.9744], ["F", "2i", 0.1074, 0.9057, 0.1455]], "relaxed_in": "r²SCAN+rVV10", "starting_structure": "a measured one from the Crystallography Open Database"}, "values": {"refractive_index_at_long_wavelengths": 1.77, "electronic_permittivity": 3.14, "refractive_index_at_589_nm": 1.85, "refractive_index_at_589_nm_by_polarisation": {"at 41° from b": 1.58, "at 52° from c": 1.91, "at 7° from a": 2.02}, "birefringence_at_long_wavelengths": 0.37, "birefringence_at_589_nm": 0.434, "abbe_number": null, "onset_of_direct_absorption_at_1_per_μm_eV": 2.5, "onset_above_band_gap_eV": 0.01, "onset_of_direct_absorption_at_10_per_μm_eV": 4.14, "direct_absorption_at_589_nm_per_μm": 0, "efficiency_of_an_ideal_solar_cell_0.5_μm_thick_by_direct_absorption_percent": 11.0}, "ground_state": {"method": "r²SCAN+rVV10", "program": "dft", "energy_above_hull_meV_per_atom": 273, "magnetic_order": "none"}, "notes_on_the_results": {"notes": ["Every transition is moved up by 0.82 eV, which makes the least direct gap 2.50 eV, as in HSE06. That is also its band gap, to within 0.02 eV.", "The transition across r²SCAN+rVV10's least direct gap, at the zone-boundary point k = (0.5, 0, −0.5), is weak: its Kane energy 2|p|²/m is 0.05 eV, as a mean over polarisations. The first transition at that point whose mean Kane energy is 1 eV or more lies 1.89 eV higher.", "Some polarisation reaches 1 per μm at 2.50 eV, and at 3.09 eV all of them do, a spread of 0.59 eV. The first polarisation lies at 48° from c and the last at 38° from b, 82° apart. In between, the strongest absorption falls back to 1.2 per μm, at 3.04 eV.", "Up to 9 eV, the mean ε₂, smoothed by 0.1 eV, has 6 peaks, of which the lowest in energy and the most prominent are 0.43 at 2.7 eV, 3.6 at 4.4 eV, 3.5 at 5.2 eV and 2.0 at 6.3 eV.", "The mean index rises by 0.1265 from 656 to 486 nm, for an Abbe number of 6.7, which doesn't count, since the crystal absorbs at or near those wavelengths.", "Sunlight (AM1.5G) offers 6.3 mA/cm² above the band gap of 2.49 eV, of which a film 500 nm thick on a mirror, with no reflection at its front, absorbs 5.4. With only the radiative loss of a perfect absorber with that gap, a film's efficiency would be 11.0%.", "The remaining notes are on the crystal's structure and ground state.", "Its volume ends 5% smaller than in the measured structure from which it began. The calculation leaves out thermal and zero-point expansion.", "In our tests on crystals of molecules, so narrow a gap in r²SCAN+rVV10 was typically 25 to 40% narrower than HSE06's, which may itself be too narrow."]}, "run_times": {"this_property": ["HSE06 single point with band energies (52 atoms, 3×3×3 k-mesh, bands at 7 k-points): 20 s on 32 vCPUs (AMD EPYC).", "r²SCAN+rVV10 single point with independent-particle optics (52 atoms, 36 k-points, 18-point k-mesh for the optics, 210 bands, k·p interpolation between the k-points): 55 s on 16 vCPUs (Intel Xeon).", "r²SCAN+rVV10 single point with independent-particle optics (52 atoms, 36 k-points, 1 k-point for the optics, 67 empty bands): 19 s on 16 vCPUs (AMD EPYC).", "Together these used 30 vCPU-minutes."]}}